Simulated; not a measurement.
{"formula": "BaSrCeCrO6", "space_group": "P1", "property": "relaxed structure and formation energy", "method": {"name": "r²SCAN+U (U = 1 eV on Ce and 1 eV on Cr)", "program": "dft", "known_error": "On oxides and halides of Ce and uranium in our tests, it missed measured formation enthalpies by 0.04 eV per atom on average."}, "notes": ["A learned potential took the relaxation's first steps, and DFT finished it. No distortion of lower symmetry was looked for, except any that an order of spins or orbitals brings, so the crystal may be unstable against one.", "The hull is built from a list of measured and predicted phases of these elements, in the same method. Most of those were relaxed by a learned potential and then loosely by DFT, which in a few left the potential's cell as it was.", "The energies of the metals with a U, and of O₂, F₂ and Cl₂, each have a shift that is fitted to measured formation enthalpies.", "A label such as O1 counts that element's sites, in the structure's order.", "The formation energy is relative to bcc Ba, fcc Sr (ferromagnetic in r²SCAN, unlike the real metal; the moments lower that metal by about 8 meV per Sr atom), Ce's fitted energy, Cr's fitted energy and O₂'s fitted energy.", "Its gap is called direct or indirect in the zone of the magnetic cell, which is twice as large as the crystal's primitive cell and folds its bands.", "r²SCAN+U can choose the wrong magnetic order, or give one to a crystal that really has none.", "With a U, an order of the d orbitals can distort a crystal far more than it really does."], "caution": "Some of these results are doubtful; see the notes after them.", "structure": {"cell": {"a": 5.789, "b": 5.822, "c": 5.837, "alpha": 119.88, "beta": 119.32, "gamma": 90.37}, "sites": [["Ba", "1a", 0, 0, 0], ["Sr", "1a", 0.4966, 0.5003, 0.9899], ["Ce", "1a", 0.2509, 0.7484, 0.4996], ["Cr", "1a", 0.7536, 0.2499, 0.5005], ["O", "1a", 0.0118, 0.0571, 0.5102], ["O", "1a", 0.0169, 0.5103, 0.9758], ["O", "1a", 0.4946, 0.4608, 0.5118], ["O", "1a", 0.4957, 0.9803, 0.0249], ["O", "1a", 0.5582, 0.0257, 0.5407], ["O", "1a", 0.914, 0.4876, 0.4436]], "relaxed_in": "r²SCAN+U (U = 1 eV on Ce and 1 eV on Cr)", "before_relaxation": {"source": "a calculated one from the Alexandria database", "space_group": "F-43m", "cell": {"a": 8.36}, "sites": [["Ba", "4a", 0, 0, 0], ["Sr", "4b", 0.5, 0.5, 0.5], ["Ce", "4c", 0.25, 0.25, 0.25], ["Cr", "4d", 0.75, 0.75, 0.75], ["O", "24g", 0.5157, 0.25, 0.25]]}}, "values": {"formation_energy_eV_per_atom": -3.013, "energy_above_hull_meV_per_atom": 77, "band_gap_eV": 0.8, "gap_is_direct": true, "least_direct_gap_eV": 0.8, "density_g_per_cm3": 6.07, "volume_Å3_per_atom": 14.03, "magnetic_order": "antiferromagnetic", "kind_of_order_is_decided_in_this_method": true, "net_moment_μB_per_formula_unit": 0.0, "dimensions_of_bonding": 3, "is_polar": true, "nearest_neighbours_Å": {"Cr–O": 1.87, "Ce–O": 2.19, "Sr–O": 2.61, "Ba–O": 2.73}, "neighbours": {"Ba": "12 O at 2.73 to 3.16 Å [distorted BaO₁₂ cuboctahedron]", "Sr": "11 O at 2.61 to 3.17 Å [1 more O at 3.28 Å]", "Ce": "6 O at 2.19 to 2.27 Å [CeO₆ octahedron, angles 86 to 93°]", "Cr": "6 O at 1.87 to 1.99 Å [CrO₆ octahedron, angles 87 to 93°]", "O1, O3 and O4": "1 Cr at 1.87 to 1.99 Å, 1 Ce at 2.20 to 2.27 Å, 2 Sr (1 at 2.68 to 2.72 and 1 at 3.13 to 3.17 Å) and 2 Ba at 2.79 to 3.07 Å", "O2": "1 Cr at 1.99 Å, 1 Ce at 2.19 Å, 2 Sr at 2.74 and 3.05 Å and 2 Ba at 2.79 and 3.05 Å", "O5": "1 Cr at 1.89 Å, 1 Ce at 2.23 Å, 2 Ba at 2.73 and 3.16 Å and 2 Sr at 2.89 and 2.98 Å", "O6": "1 Cr at 1.91 Å, 1 Ce at 2.25 Å, 1 Sr at 2.61 Å and 2 Ba at 2.91 and 2.99 Å"}, "shortest_distances_of_other_pairs_Å": {"Sr–Ce": 3.53, "Sr–Cr": 3.54, "Ba–Cr": 3.54, "Ba–Ce": 3.56}, "lowest_mixture_of_other_formulas": [{"formula": "Ba3Cr2O8", "space_group": "C2", "share_of_atoms": 0.325, "formation_energy_eV_per_atom": -2.686, "structure_is_from": "the Materials Project"}, {"formula": "Sr2CeO4", "space_group": "Pbam", "share_of_atoms": 0.263, "formation_energy_eV_per_atom": -3.398, "structure_is_from": "the Materials Project"}, {"formula": "SrCr2O4", "space_group": "Pmmn", "share_of_atoms": 0.175, "formation_energy_eV_per_atom": -2.66, "structure_is_from": "the Materials Project"}, {"formula": "BaCeO3", "space_group": "Pnma", "share_of_atoms": 0.125, "formation_energy_eV_per_atom": -3.486, "structure_is_from": "the Materials Project"}, {"formula": "CeO2", "space_group": "Fm-3m", "share_of_atoms": 0.113, "formation_energy_eV_per_atom": -3.768, "structure_is_from": "the Materials Project"}], "energy_above_that_mixture_meV_per_atom": 77}, "notes_on_the_results": {"notes": ["The crystal's structure is within 0.1 Å of space group Cm.", "The crystal's relaxation began in space group F-43m with 10 atoms in the primitive cell, and didn't keep that symmetry.", "Through its 12 O, Ba shares faces with 6 Sr, 4 Ce and 4 Cr, and corners with 12 Ba. Through its 11 O, Sr shares faces with 6 Ba, 3 Ce and 3 Cr, edges with 1 Ce and 1 Cr, and corners with 10 Sr. Through its 6 O, Ce shares faces with 4 Ba and 3 Sr, an edge with 1 Sr, and corners with 6 Cr. Through its 6 O, Cr shares faces with 4 Ba and 3 Sr, an edge with 1 Sr, and corners with 6 Ce.", "Another structure of this formula, one from the Materials Project in space group F-43m, lies 11 meV per atom above the crystal.", "Occupations of the f and d shells' natural orbitals, out of 1 for each spin, with U = 1 eV on Ce and 1 eV on Cr: Ce, majority 0.13, 0.10 × 2, 0.06, 0.05 × 2, 0.00 and minority 0.12, 0.10 × 2, 0.05 × 2, 0.04, 0.00; Cr, majority 0.97 × 2, 0.44, 0.37, 0.31 and minority 0.35, 0.32, 0.20, 0.15, 0.14.", "The electrons with a U may settle in several states, and this is the lowest that a search found in this cell. The orbitals with a U have less symmetry than the starting structure, and the atoms were free to follow.", "In our tests on oxides of tetravalent or pentavalent Cr, so narrow a gap in r²SCAN with a U was typically a quarter of HSE06's. So it may be several times too narrow, though the only one that we could set against measurement was too wide."]}, "run_times": {"relaxation_and_ground_state": ["The learned potential PET-OMat, first guess at the structure, which DFT may not use (10 atoms): 8 s on 4 vCPUs (Intel Xeon).", "r²SCAN+U single point, 20 runs: from 24 s to 2.2 min (both of those: 10 atoms, 4×4×4 k-mesh, spin-polarised) on 4 vCPUs (Intel Xeon), summing to 24 min.", "r²SCAN+U single point, 13 runs (spin-polarised): from 20 s (20 atoms, 48 k-points, light settings) to 3.5 min (20 atoms, 150 k-points) on 16 vCPUs, summing to 14 min.", "r²SCAN+U search for the lowest filling of the orbitals, 4 runs (spin-polarised, light settings): from 33 s to 3.4 min (both of those: 10 atoms, 16 k-points) on 4 vCPUs (Intel Xeon), summing to 6.9 min.", "r²SCAN+U relaxation (10 atoms, 5×5×5 k-mesh, spin-polarised, 13 steps): 5.3 min on 4 vCPUs (Intel Xeon).", "r²SCAN+U relaxation, 5 runs (spin-polarised): from 27 s (10 atoms, 5×5×5 k-mesh, 2 steps) to 38 min (20 atoms, 150 k-points, 15 steps) on 16 vCPUs, summing to 51 min.", "r²SCAN+U relaxation, unconverged, 2 runs (10 atoms, 5×5×5 k-mesh, spin-polarised, 30 steps): 9.1 to 14 min each on 16 vCPUs (Intel Xeon).", "r²SCAN+U single point with band energies, 2 runs (20 atoms, 150 k-points, spin-polarised): 3.2 min (bands at 7 k-points) and 4.9 min (bands at 243 k-points) on 16 vCPUs (Intel Xeon).", "Together these used 28 vCPU-hours."]}}